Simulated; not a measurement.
{"step": "MoCl4* + SiCl3* → MoCl3* + SiCl4*", "face": "Mo₅Si₃(110)", "about": "Part of a network of reactions for the thermal atomic layer deposition of Mo5Si3 on itself. The slab was cut from the crystal at rev-vdW-DF2's lattice (a = 9.661, c = 4.905 Å), and is 6.8 Å thick, with its lowest 39% of atoms held and Si outermost. In rev-vdW-DF2 it had the lowest surface energy of 18 endings of 3 low-index faces that aren't polar, each in its smallest cell, at chemical potentials midway between those of the film's equilibria with its two neighbouring solids. In rev-vdW-DF2's tests of this slab with Cl, CO and an adatom, a finer k-mesh than the energies' moved an energy of adsorption by up to 0.01 eV (0.7%), a wider cell (where the site was the same) by 0.010 eV (0.5%), and more held layers by 0.11 eV (5.8%), where the percentages are of those energies' mean size.", "method": "Plane-wave PAW DFT in our DFT code. rev-vdW-DF2 made the structures and vibrations, from starts that learned potentials proposed, and r²SCAN+rVV10, optB88-vdW and RPBE are single points on those structures. optB88-vdW is close kin to rev-vdW-DF2, so their agreement shows little, and RPBE has no dispersion, so it binds large fragments too weakly. A star marks what is adsorbed. Each fragment is alone in its cell on a clean face, where a film that grows is crowded and rough. Energies are electronic, with no zero-point energy unless they say so. The slab is Mo30Si24, with its lowest 21 atoms held, in a cell of 1.01 nm² by 25 Å, with a dipole correction. Its k-mesh is 2×2 shifted for structures and 3×3 for energies, which are extrapolated from a Gaussian smearing of 0.2 eV. Each energy had a search for lower electronic states. rev-vdW-DF2's also tested for a magnet, and the other methods have spin only where it found one. Wavenumbers are with the slab held still, so by the reduced mass the stretch of a bond to one of its atoms is too low, by up to about half where that atom is much the lighter. Reactants and products are each at their lowest found, and apart, from runs that aren't among those timed here. For a metal complex that any cycle doses, a whole silane, H2, O2, O3 and N2O, that is only among the forms in which it lands from the gas. Atoms count as bonded within 1.22 times the sum of their covalent radii plus 0.1 Å, and hollows of different stacking aren't told apart.", "search": "The learned potential PET-MAD began 36 scans and 80 guesses with the bonds half made, and refined the lowest, which it also tried at 24 other places. Another learned potential climbed from 32 copies of the lowest tops. A second search began from a low pose of MoCl4* that DFT had relaxed. DFT tried 2 of the lowest paths, and a lower one may exist. Moves between sites and conformers are taken to be faster than the step. One calculator jumped between all these structures, which is the likely cause of any warning on its trajectory's energy.", "known_errors": ["Against 15 barriers of small molecules on Ru, Rh, Ir and NiAl, derived from measurements (three are those of functionals that match molecular beams, one of them RPBE), the mean absolute error was 0.41 eV (46% of the mean size) in rev-vdW-DF2, 0.50 (55%) in r²SCAN+rVV10, 0.35 (39%) in optB88-vdW and 0.16 (18%) in RPBE. On average rev-vdW-DF2 put the 7 from the gas 0.56 eV (77%) too low, the 5 splittings on the surface 0.29 eV (31%) too low and the 3 recombinations 0.28 eV (22%) too high. In rev-vdW-DF2, 29 differences between them of over 0.2 eV (0.87 on average) were 58% off, and 86% had the right sign. So rev-vdW-DF2 missed our pass mark (0.2 eV and 25%, with differences under 50% off and 85% right in sign). RPBE met it. Trends between faces are barely tested. No measured case had a halogen, a precursor or a large ligand, or was on Mo or a silicide.", "In all 26 whole reactions that were checked against tabulated enthalpies (of metal halides, carbonyls and RuO₄), all four methods put the way from the gaseous precursor to the film too far uphill, by a mean 1.6 to 1.9 eV a molecule (47% to 57% of the mean size). Their spread doesn't show this error, and how it's shared among the steps is unknown.", "A random 162 steps were searched again on PET-MAD alone, about three times as hard and from another seed. In rev-vdW-DF2 its top was over 0.1 eV lower (about 14% of a typical barrier) in 24, and that much higher in 11. Only 10 of the lower ones were converged saddles that lead to the products, and those were at most 0.5 eV lower.", "As a test of the program alone, VASP made r²SCAN+rVV10 single points on the same structures for 1099 steps of smaller fragments without spin. Its barriers differed from our DFT code's by a mean 0.004 eV (0.6% of their mean size), and by at most 0.03."], "outcome": "On the lowest proposed path DFT couldn't converge this step's saddle, so the barrier is only an estimate, which may be too high or too low. The top is no stationary point: DFT relaxed it with its reacting coordinates held where PET-MAD's path was highest, and with springs on any other bond within the adsorbate that was about to part. ", "reaction_energy_eV": {"rev-vdW-DF2": 0.26, "r²SCAN+rVV10": 0.14, "optB88-vdW": 0.16, "RPBE": -0.47, "range": "0.73 eV, 283% of their mean size (0.12 eV without RPBE)", "signs": "differ, but only by RPBE's"}, "in_rev-vdW-DF2": {"apart": {"MoCl4*": "Mo to 3 Mo and 3 Si; Cl to 1 Si; Cl to 2 Mo (×2)", "SiCl3*": "Cl to 1 Mo; Si to 1 Mo", "MoCl3*": "Mo to 3 Mo and 3 Si; Cl to 2 Mo (×2)", "SiCl4*": "no bond to the slab"}, "at_the_top": {"bonds_to_the_slab_Å": {"Mo1–Si(s)": [2.41, 2.51, 2.62], "Mo1–Mo(s)": [3.01, 3.2, 3.2], "Cl2–Si(s)": [2.26], "Cl4–Mo(s)": [2.45, 2.58], "Cl5–Si(s)": [2.54], "Cl6–Si(s)": [2.31], "Si7–Mo(s)": [2.56], "Si7–Si(s)": [2.87], "Cl9–Mo(s)": [2.67]}, "own_bonds_Å": {"Mo1–Cl2": 2.55, "Mo1–Cl3": 2.34, "Mo1–Cl4": 2.55, "Cl5–Si7": 2.25, "Cl6–Si7": 2.6, "Si7–Cl8": 2.1, "Si7–Cl9": 2.19}, "bader_charge_e": -1.87, "bader_charges_e": {"Mo1": 0.78, "Cl2": -0.6, "Cl3": -0.52, "Cl4": -0.52, "Cl5": -0.68, "Cl6": -0.64, "Si7": 1.66, "Cl8": -0.7, "Cl9": -0.66}, "work_function_eV": {"clean": 4.92, "with_it": 5.47}, "d_band_centre_of_the_bonded_atoms_when_clean_eV": -0.34, "largest_move_of_a_slab_atom_Å": 0.21, "wavenumbers_cm-1": "64i 40 43 54 59 63 85 100 110 136 142 147 157 161 177 184 188 197 197 225 245 257 263 293 342 383 491"}}, "notes": ["SiCl4* is taken as it lands from the gas, with no full bond from its Si to the slab. A form with one may be much lower, and may be the one in which it lands on another face.", "Another path has a saddle in rev-vdW-DF2, at +0.90 eV from this top."], "doubts": ["Some of these results are doubtful; see the notes after them."], "notes_on_the_results": {"doubts": ["MoCl4* is 0.79 eV higher in rev-vdW-DF2 in the lowest pose found with no bond past the usual limit."]}, "run_times": ["a search for a fragment's poses with the learned potential PET-MAD (59 atoms): 759 s on 16 vCPUs (AMD EPYC).", "a search for a step's saddles with the learned potential PET-MAD, 2 runs (63 atoms): 2,399 to 4,521 s each on 16 vCPUs (Intel Xeon).", "rev-vdW-DF2 search for a saddle and its ends in our DFT code, with the learned potential PET-MAD choosing the steps, 3 runs (63 atoms): 395 to 18,461 s each on 16 vCPUs (AMD EPYC, Intel Xeon).", "rev-vdW-DF2 relaxation of a slab in our DFT code (54 atoms): 20 s on 16 vCPUs (AMD EPYC).", "rev-vdW-DF2 single point on a slab in our DFT code, with a search for lower electronic states, 3 runs (54 to 63 atoms): 17 to 269 s each on 16 vCPUs (AMD EPYC, Intel Xeon).", "r²SCAN+rVV10 single point on a slab in our DFT code, with a search for lower electronic states, 2 runs (54 to 63 atoms): 51 to 119 s each on 16 vCPUs (AMD EPYC).", "optB88-vdW single point on a slab in our DFT code, with a search for lower electronic states, 2 runs (54 to 63 atoms): 41 to 49 s each on 16 vCPUs (AMD EPYC, Intel Xeon).", "RPBE single point on a slab in our DFT code, with a search for lower electronic states, 2 runs (54 to 63 atoms): 26 to 41 s each on 16 vCPUs (AMD EPYC, Intel Xeon).", "searches for saddles and their ends with a learned potential, and not DFT (63 atoms): 51 s on one shared H100.", "rev-vdW-DF2 relaxation of a held top in our DFT code, with the learned potential PET-MAD choosing the steps (63 atoms): 367 s on 16 vCPUs (Intel Xeon).", "rev-vdW-DF2 force constants of an adsorbate by finite differences in our DFT code, 2 runs (63 atoms): 371 to 800 s each on 16 vCPUs (Intel Xeon)."]}